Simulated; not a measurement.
{"formula": "Ti5Ru4Rh", "space_group": "P4/mmm", "property": "orbital make-up of the electronic states", "method": {"name": "r²SCAN, with Löwdin's projections of the states", "program": "our DFT code", "known_error": "In our tests on 61 crystals, our DFT code and VASP agreed within 0.05 eV on a centre and 1 point on a share nine times in ten, but another choice of orbitals often changes a share by 10 to 60% of itself, and typically moves a centre by 0.1 eV, or by 0.3 for an early metal's d and 0.7 for a metal's p."}, "notes": ["Our DFT code projects the states on free atoms' orbitals, made orthogonal by Löwdin's method, and our own script averages over energy, so counts and shares are approximate.", "A shell's centre is the mean energy of the middle 80% of its filled states, over all its element's atoms, and its marks are the means around their 10% and 90% points. Its count includes its share of the bonds, so a formally empty shell has one too.", "Energies are from the Fermi level, and states are counted down to −12 eV, or −17 for Ti 3d. A shell may have gaps between its marks, so its centre is a mean and needn't be a level. Weight in a distant band can pull a mark far out, and the centre too.", "Densities of states are of both spins, and are converged to about 5%, except beside narrow peaks and in dips. Those at the Fermi level are averaged over about 0.1 eV, so beside a steep edge they take in its tail.", "The rest of the states lies in shells that aren't named, such as most elements' outer s, or in no orbital, as between the atoms. Most metals' empty p shells aren't projected on, so their neighbours' counts and shares take in part of that weight."], "structure": {"cell": {"a": 3.075, "c": 15.295}, "sites": [["Ti", "1a", 0, 0, 0], ["Ti", "2g", 0, 0, 0.1992], ["Ti", "2g", 0, 0, 0.3979], ["Ru", "2h", 0.5, 0.5, 0.1001], ["Ru", "2h", 0.5, 0.5, 0.3009], ["Rh", "1d", 0.5, 0.5, 0.5]], "relaxed_in": "r²SCAN", "starting_structure": "a calculated one from the Alexandria database"}, "values": {"filled_shells": {"Ti 3d": {"electrons_per_atom": 2.7, "centre_eV": -2.94, "lower_mark_eV": -4.8, "upper_mark_eV": -0.9}, "Ru 4d": {"electrons_per_atom": 7.4, "centre_eV": -3.23, "lower_mark_eV": -4.8, "upper_mark_eV": -1.8}, "Rh 4d": {"electrons_per_atom": 8.3, "centre_eV": -3.72, "lower_mark_eV": -5.1, "upper_mark_eV": -2.0}}, "states_at_the_fermi_level_per_eV_per_atom": 0.39, "mean_states_per_eV_per_atom_in_ranges_from_the_fermi_level": {"−1.5 to 0 eV": 0.39, "−0.3 to 0 eV": 0.33, "0 to 0.3 eV": 0.52, "0 to 1.5 eV": 1.56}, "shares_at_the_fermi_level_percent": {"Ti 3d": 55, "Rh 4d": 16, "Ru 4d": 15, "the rest": 13}, "states_at_the_fermi_level_per_eV_per_atom_of_its_element": {"Ti 3d": 0.43, "Ru 4d": 0.15, "Rh 4d": 0.62}}, "ground_state": {"method": "r²SCAN", "program": "our DFT code", "energy_above_hull_meV_per_atom": 3, "magnetic_order": "none"}, "notes_on_the_results": {"notes": ["Within 1.5 eV of the Fermi level the density of states, per eV and atom and averaged over about 0.1 eV, is highest (2.47) at +1.00 eV. Within 1.5 eV of the Fermi level it is lowest (0.23) at −0.40 eV."]}, "run_times": {"this_property": ["Our DFT code, r²SCAN single point with density of states (10 atoms, 432 k-points, 2,205-point k-mesh for the density of states): 18 s on 16 vCPUs (AMD EPYC)."]}}